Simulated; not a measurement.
{"formula": "CdAlSbS", "space_group": "R3m", "property": "point defect", "of": {"defect": "Al on Cd's site"}, "method": {"name": "r²SCAN+rVV10 supercell at one k-point, searched from several starting structures in PBEsol, corrected for its size, and set against HSE06's band edges", "program": "VASP 6.6.1, with our DFT code for the band edges and the permittivity, and pydefect 0.10.1 for the correction"}, "notes": ["Charges from +1 to −1 were calculated, in a supercell of 48 atoms whose images lie 11.2 Å apart. There, at one mean-value k-point, away from Γ, VASP relaxed eleven defect structures with PBEsol, and then, with r²SCAN+rVV10, the best at each charge that the defect held. A relaxation stops, often at its first step in the second functional, once it is predicted to gain under 4 meV more in the first or 8 meV in the second, and that gain is counted. One that runs out of steps may have up to 50 meV left. The size correction (after Kumagai and Oba) uses a static permittivity of 10.4 to 10.7 by axis.", "Only the nearest neighbours are listed, so longer bonds may be left out.", "The remaining notes are on the crystal's structure and ground state.", "Without spin–orbit coupling, a narrow gap in r²SCAN+rVV10 of a compound of Sb, Te, Hg or Tl can be too wide as well as too narrow.", "With spin–orbit coupling a gap in r²SCAN+rVV10 is usually too narrow, so it needn't be nearer the real one than the gap without."], "caution": "Some of these results are doubtful; see the notes after them.", "structure": {"cell": {"a": 4.267, "c": 20.548}, "sites": [["Cd", "3a", 0, 0, 0], ["Al", "3a", 0, 0, 0.4883], ["Sb", "3a", 0, 0, 0.8657], ["S", "3a", 0, 0, 0.3769]], "relaxed_in": "r²SCAN+rVV10", "starting_structure": "a calculated one, made by putting other elements into a structure from the Materials Project or the Crystallography Open Database and relaxing it with the learned potential PET-OMat"}, "values": {"host_band_gap_eV": 1.05, "stable_charges": [1, 0], "transition_levels": [{"charges": "+1/0", "above_valence_band_eV": 1.02, "below_conduction_band_eV": 0.02, "kind": "shallow donor"}], "formation_energy_with_fermi_level_at_valence_band_top_eV": {"+1": -0.17, "0": 0.85}, "formation_energy_with_fermi_level_in_mid_gap_eV": 0.35, "growth_for_these_energies": {"favours_the_defect": "most", "chemical_potentials_from_elements_at_0_K_eV": {"Al": -0.31, "Cd": 0.0}, "in_equilibrium_with": ["the phases into which the crystal would decompose, in its place", "solid AlSb from the Materials Project", "solid CdSb from the Materials Project"]}}, "ground_state": {"method": "r²SCAN+rVV10", "program": "our DFT code", "energy_above_hull_meV_per_atom": 36, "magnetic_order": "none"}, "notes_on_the_results": {"notes": ["Aligned by the mean electrostatic potential, HSE06's valence-band top lies 0.22 eV below r²SCAN+rVV10's, and its conduction-band bottom 0.21 eV above r²SCAN+rVV10's, whose gap is 0.62 eV with the supercell's settings. These values leave out spin–orbit coupling, which narrows the ground state's gap by 0.20 eV. Unless it is said below, a deep level stays put while those edges move, so its depth changes by that edge's shift.", "The level (+1/0) is shallow: no deeper state of its electron was found by a search that began in PBEsol, and a hydrogen-like model with a calculated band mass of 0.18 free-electron masses binds it by roughly 0.022 eV.", "At a charge of +1, it has 3 S at 2.35 Å and 1 Sb at 2.68 Å, where Cd had 3 S at 2.62 Å and 1 Sb at 2.76 Å.", "These energies put the crystal 36 meV per atom above its competing phases of other formulas, so it is taken as level with them, which narrows the chemical potentials' range or fixes them.", "At a charge of −1 the extra electrons spread widely from each of the search's usual starting structures that settled in PBEsol, whose conduction band lies too low. So four distorted starting structures were relaxed again at a k-point where that band lies 0.67 eV higher. The lowest structure that kept those electrons localised was relaxed in r²SCAN+rVV10 at the usual k-point, and kept them there too.", "With the Fermi level at the valence-band top, the formation energy is 2.93 eV at a charge of −1. By these runs that charge is never stable, and in a larger cell the defect may not keep it.", "With the Fermi level less than 0.17 eV above the valence-band top its energy is below zero, so it would form until it had pushed the Fermi level back."], "on_the_method": {"known_error": "This sort of defect wasn't checked systematically, but donors' levels deeper than 0.1 eV were 0.4 eV from measured ones on average, and anion vacancies' 0.6 eV; formation energies were 0.5 eV off for Schottky and Frenkel pairs, nearly all in halides, and a like calculation of neutral oxygen vacancies was 0.8 eV off."}}, "run_times": {"this_property": ["Our DFT code, r²SCAN single point, 2 runs (4 atoms): 5 s (108 k-points) and 8 s (392 k-points) on 4 vCPUs.", "Our DFT code, r²SCAN single point with band energies, 4 runs (4 atoms, 242 k-points): from 4 s (bands at 12 k-points) to 12 s (bands at 150 k-points) on 4 vCPUs, summing to 28 s.", "Our DFT code, HSE06 single point with band energies (4 atoms, 196 k-points, bands at 1 k-point): 20 s on 16 vCPUs (AMD EPYC 9R45).", "Our DFT code, r²SCAN single point with band energies (4 atoms, 196 k-points, bands at 4 k-points): 3 s on 4 vCPUs (Intel Xeon 6975P-C).", "Our DFT code, r²SCAN DFPT Γ-point phonons, permittivity and Born charges with their ground state (4 atoms, 392 k-points, further k-points of its own for the field's response): 3.9 min on 4 vCPUs (Intel Xeon Platinum 8259CL).", "pydefect, finite-size charge corrections, 11 runs: 2 to 3 s each on 4 vCPUs (AMD EPYC), summing to 31 s.", "Its runs, timed or not, include those on the perfect crystal, and any on an element, but not those behind its hull of competing phases."]}}